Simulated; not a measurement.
{"material": "amorphous Ba₁₀Te₉₀ oxide", "nominal_atomic_percent": {"Ba": 3.45, "O": 65.52, "Te": 31.03}, "how_its_cells_were_made": "The learned potential PET-MAD-S 1.6 cooled 6 melts of about 100 atoms (starting temperature 2700 to 3200 K) at 60 to 70 K/ps, with its pressure corrected to DFT's, to 45% of their starting temperature, and then to 300 K in a few ps. VASP, in r²SCAN+rVV10 without spin, then relaxed each glass's atoms and volume at 0 K. Springs kept the hot anions from pairing. So fast a quench leaves more disorder than a real glass has, and the composition may really crystallise or unmix.", "cell": "Number 3 of 6. One cell's values scatter about the glass's.", "atoms_in_the_cell": {"Ba": 3, "O": 65, "Te": 31}, "structure": {"method": "A learned potential's quench, last relaxed in r²SCAN+rVV10 by our DFT code.", "cubic_cell_side_angstrom": 11.644, "positions_angstrom": {"Ba": [[0.42, 7.51, 0.92], [8.88, 4.71, 1.47], [4.28, 5.73, 1.04]], "O": [[3.23, 8.11, 7.34], [10.85, 8.91, 10.51], [2.29, 3.02, 8.02], [10.01, 11.53, 11.04], [2.64, 8.92, 3.95], [2.66, 3.12, 5.3], [6.43, 5.26, 8.06], [7.98, 1.09, 2.31], [7.77, 8.05, 10.01], [0.5, 6.72, 8.44], [4.12, 5.7, 9.69], [7.47, 10.69, 9.07], [7.06, 10.13, 2.34], [2.85, 10.45, 8.99], [1.91, 6.23, 3.18], [9.08, 10.8, 3.78], [10.63, 0.09, 6.49], [3.66, 5.25, 7.05], [1.95, 10.77, 2.12], [8.24, 6.89, 5.2], [6.24, 4.03, 5.77], [6.42, 9.37, 4.98], [6.84, 6.02, 0.33], [10.62, 6.26, 3.48], [2.47, 0.41, 4.6], [4.54, 7.12, 3.31], [11.64, 0.83, 3.25], [3.64, 0.88, 7.05], [0.02, 11.09, 8.8], [8.11, 10.8, 6.5], [5.38, 8.27, 0.12], [8.77, 4.01, 10.47], [6.84, 2.96, 0.71], [5.43, 10.42, 7.38], [1.83, 5.44, 11.49], [2.49, 8.23, 10.02], [4.96, 1.99, 4.77], [1.0, 7.22, 5.64], [6.76, 5.29, 3.45], [11.21, 9.71, 2.45], [11.53, 2.44, 5.73], [7.7, 3.04, 8.1], [9.62, 6.85, 11.52], [0.56, 1.29, 10.67], [0.03, 3.86, 10.48], [2.85, 8.09, 1.26], [4.53, 1.72, 0.29], [5.06, 11.58, 9.92], [10.92, 2.29, 8.33], [4.85, 2.37, 9.09], [9.02, 8.12, 2.94], [3.5, 10.39, 0.05], [7.27, 1.57, 10.06], [5.51, 0.74, 2.49], [8.63, 2.95, 5.53], [10.36, 6.07, 6.27], [3.05, 3.42, 10.74], [9.59, 9.16, 8.02], [10.66, 2.67, 0.75], [10.48, 3.47, 3.49], [0.05, 4.95, 1.74], [1.7, 3.46, 2.91], [5.65, 6.89, 5.79], [4.48, 3.93, 3.25], [1.92, 10.38, 6.57]], "Te": [[6.31, 0.49, 8.61], [3.63, 1.54, 10.28], [4.05, 9.41, 10.14], [7.2, 7.83, 0.23], [7.05, 3.52, 10.01], [0.09, 10.98, 10.7], [7.88, 4.37, 6.76], [0.8, 3.51, 0.63], [9.97, 7.48, 4.78], [0.37, 1.22, 7.25], [9.21, 9.83, 2.16], [6.22, 3.42, 3.94], [10.45, 2.25, 10.41], [0.72, 10.81, 3.64], [3.53, 11.05, 5.87], [6.43, 7.19, 4.1], [10.1, 1.96, 4.55], [1.8, 8.98, 8.15], [7.12, 11.57, 3.59], [4.9, 6.4, 7.85], [9.7, 7.59, 9.77], [0.48, 4.77, 3.69], [6.86, 9.33, 6.81], [2.96, 7.15, 4.54], [3.8, 2.94, 6.93], [0.52, 5.81, 6.84], [6.44, 1.11, 0.81], [9.36, 11.0, 8.05], [2.36, 4.89, 9.7], [3.54, 9.63, 1.93], [3.29, 2.29, 3.66]]}}, "density": {"method": "The volume that VASP's r²SCAN+rVV10 gave after the learned potential's quench.", "known_error": "It was 4% from the measured density (root mean square) in 45 oxide glasses and dense films.", "g_per_cm3": 5.69}, "thermal_conductivity": {"method": "Calculated by the harmonic theory of Allen and Feldman, in r²SCAN+rVV10 without spin, by our plane-wave PAW DFT code. That relaxed the cell's atoms again at its volume, to 0.003 eV/Å, and found its force constants by perturbation theory, at 500 eV and Γ. They were interpolated to 4×4×4 wavevectors, with the long-ranged forces of the Born charges. A mode's diffusivity sums its couplings to the others by the heat flux, and we gave that sum's delta function a Gaussian's standard deviation of 0.9 meV, which is four spacings of the lower half of the modes. The modes have Bose–Einstein statistics, and the structure is frozen at every temperature. Anharmonicity, the long free paths of sound waves, any electrons' heat and a film's interfaces are left out.", "known_error": "It usually reads low, and it failed its check on films. For about 55 bulk oxide glasses at room temperature, it gave a median 0.8 of the measured value, and 0.65 to 1.1 for eight in ten. About a quarter of those were measured as diffusivities, which we multiplied by our own heat capacities. For 19 oxide and nitride films the median was 0.8 too, but that range was 0.5 to 1.6, and it predicted the changes between one laboratory's films no better than assuming none. In–Zn and In–Ga–Zn oxides read 0.45 to 0.75, and no oxide of Hf or Zr could be checked. Other temperatures are nearly unchecked, and the cold values can be much lower still, as Si₃N₄'s was at 100 K.", "at_300_k_w_per_m_k": 0.532, "along_x_y_and_z_at_300_k_w_per_m_k": [0.567, 0.529, 0.499], "by_temperature_w_per_m_k": {"100 K": 0.31, "150 K": 0.396, "200 K": 0.457, "250 K": 0.5, "300 K": 0.532, "400 K": 0.571, "500 K": 0.593, "600 K": 0.606}}, "dielectric_response": {"method": "Perturbation theory in r²SCAN+rVV10 by our DFT code, on a shifted 2×2×2 mesh, with the ions' part from the harmonic modes at Γ. One soft mode can dominate that part in a cell.", "known_error": "These weren't themselves checked against measurements. In 356 oxide cells both constants were a median 2% above those of a method in VASP, whose static constant erred by about 25% against measured oxides. That one was 1.6 to 1.8 times too high for five of nine films with much La or Zr, and only 0.4 to 0.6 of the four highest measured constants, those of Nb₂O₅, SrTa₂O₆, LaLuO₃ and a bismuth borate.", "electronic_dielectric_constant": 4.54, "static_dielectric_constant": 42.6, "mean_born_charges_e": {"Ba": 3.04, "O": -2.21, "Te": 4.34}}, "run_times": ["r²SCAN+rVV10 relaxation, perturbation theory with a field and Allen–Feldman sums in our DFT code (99 atoms): 600 s on 16 vCPUs (AMD EPYC)."]}